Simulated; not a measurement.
{"formula": "CsCdAsBr6", "space_group": "P312", "property": "Bader charges", "method": {"name": "r²SCAN+rVV10, with Bader's analysis of the density", "program": "our DFT code", "known_error": "In our tests on over 100 crystals, our DFT code's and VASP's mean charges of an element differed by 0.01 e in the median, and by about 0.3 e at most, in perchlorates, where our DFT code's match a calculation with all the electrons."}, "notes": ["A Bader charge is not an oxidation state: in a salt it's usually smaller, and in an alloy it also counts how the atoms share the space.", "Our own script averages the atoms' charges, and gives any maximum of the density on a bond between two like atoms of a non-metal or metalloid to those atoms.", "The remaining notes are on the crystal's structure and ground state.", "The gap of a halide in r²SCAN+rVV10 is typically 25 to 35% too narrow, by our tests."], "values": {"mean_charges_e": {"Cs": 0.87, "Cd": 1.1, "As": 1.08, "Br": -0.51}, "mean_basin_volumes_Å3": {"Cs": 39.5, "Cd": 16.9, "As": 15.9, "Br": 38.4}}, "structure": {"cell": {"a": 6.947, "c": 8.138}, "sites": [["Cs", "1a", 0, 0, 0], ["Cd", "1d", "1/3", "2/3", 0.5], ["As", "1f", "2/3", "1/3", 0.5], ["Br", "6l", 0.3693, 0.0117, 0.6917]], "relaxed_in": "r²SCAN+rVV10", "starting_structure": "a calculated one from the Alexandria database"}, "ground_state": {"method": "r²SCAN+rVV10", "program": "our DFT code", "energy_above_hull_meV_per_atom": 82, "magnetic_order": "none"}, "notes_on_the_results": {"notes": ["The basins leave out 11% of the cell, where the density is under 0.001 electrons per bohr³."]}, "run_times": {"this_property": ["Our DFT code, r²SCAN+rVV10 single point with Bader charges (9 atoms, 150 k-points): 36 s on 4 vCPUs (Intel Xeon)."]}}